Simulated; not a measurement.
{"subject": "Diffusion of Na along the coincidence interface of Mo(001) with TiN(001)", "series": ["Solutes and the host's own atoms diffusing along the coincidence interface of Mo(001) with TiN(001), in which the moving element changes", "Diffusion of Na along interfaces of Mo (bcc), in which the liner or cap changes"], "method": "Plane-wave PAW r²SCAN, at a cutoff of 510 eV, with no spin–orbit coupling, zero-point energy, tunnelling or entropy. The periodic cell has 146 sites and one defect, 8.9 Å from its images. Its size is fixed, as are the atoms at its second interface, 15.0 Å away through the Mo and 8.6 Å on the other side. The perfect crystal's cell has 128 sites, and meshes that are about as dense. A learned potential proposed the defect's forms and the hops between them, some of several atoms at once, from 4.5 Å into the Mo, where heights are negative, to 1.0 Å beyond the interface. The guest wasn't tried on the sites of the TiN or inside that, where it may lie lower. An optimiser of ours then relaxed on r²SCAN's forces the forms that might be lowest, and the forms and saddles of the lowest routes, aiming at 0.03 eV/Å, on 5 k-points and with a Gaussian smearing of 0.25 eV. Those runs had no spin. Hops in which atoms pass from site to site in a ring round the cell were left out. Each relaxed hop was traced from end to end, in steps that move no atom by more than about 1 Å, so a short one may have no points but its ends and its top. No frequencies were calculated. Each energy is a single point on 33 k-points, with a search for lower electronic states, extrapolated from a smearing of 0.15 eV. There the program solves a few k-points and interpolates to the rest, and the search's trials take a coarser mesh. The other methods are such single points on r²SCAN's deciding structures, on 33 k-points, scaled to their own volume of Mo: PBEsol (480 eV, lengths × 0.9932) and RPBE (480 eV, lengths × 1.008). Lengths, charges and moments are r²SCAN's. A route is a chain of hops that carries Na on without end, at least partly along the named direction, and its migration barrier is its highest point over that defect's lowest form. A guest and its vacancy or extra atom travel together, within about half the cell's width, so routes on which they part are left out. Each activation energy counts from the lowest state in its own cell, so where the interface binds the mover it can have a higher one than the crystal and still carry more. An activation energy adds the cost of forming that defect from the lowest state of Na in the same cell, with the host's atoms taken from or given to the perfect crystal.", "known_errors": "In random cases without a gap, a second search, twice as hard and on another potential, changed the easiest direction's value by 0.03 eV on average (2% of the mean value), and by over 0.1 eV in 4 of 32, and the other direction's by 0.02 eV on average (1% of the mean value), and by over 0.1 eV in 3 of 32. In tests, mostly of metals' grain boundaries, a new search in a cell of about twice the area changed the easiest direction's value by 0.15 eV on average (8% of the mean value), and by over 0.1 eV in 7 of 12, and the other direction's by 0.13 eV on average (6% of the mean value), and by over 0.1 eV in 3 of 11. One ordered boundary or interface at 0 K isn't a real one, which is more disordered and has many routes.", "lab_check": "This sort missed its lab check, of activation energies along wires' interfaces. Differences between liners or caps were off by 0.39 eV, or 128% of their measured size. Real liners and caps are often amorphous, and ours are crystals.", "clean_interface": {"method": "r²SCAN", "surface_cells_of_wire_and_partner": [8, 9], "angle_between_their_shortest_lattice_vectors_deg": 45.0, "wire_strain_percent": 0, "partner_principal_strains_percent": [-0.7, -0.7], "wire_thickness_A": 15.0, "partner_thickness_A": 8.7, "wire_atoms_in_a_full_layer": 8, "wire_atoms_added_at_the_interface": 2, "wires_outer_layers": [{"atoms": 10, "spacing_from_the_partners_first_layer_A": 2.23}], "pairs_across_the_interface": {"Mo-N": {"shortest_A": 2.03, "within_2.7_A": {"pairs_per_nm2": 11.3, "mean_A": 2.19}}, "Mo-Ti": {"shortest_A": 2.56, "within_3.77_A": {"pairs_per_nm2": 46.6, "mean_A": 3.04}}}, "work_of_separation_J_m2": 2.38, "parted_face": "The faces keep the interface's own arrangement or number of atoms, so they aren't both perfect.", "work_of_adhesion_against_a_perfect_face_J_m2": 2.26, "work_of_parting_one_layer_within_the_wire_J_m2": 4.89, "found_by": "learned potentials' searches over translations and the number of the wire's atoms, with the lowest forms relaxed in r²SCAN. The orientation and termination were chosen, and the interface was kept sharp."}, "in_the_perfect_crystal": [{"defect": "Na on a site", "searched": {"PET-MAD": {"starts": 5, "forms": 1}, "r²SCAN": {"forms": 1}}, "forms": [{"form": "A", "Na": {"neighbours_A": {"Mo": [2.78, 2.78, 2.78, 2.78, 2.78, 2.78, 2.78, 2.78, 3.14, 3.14, 3.14, 3.14, 3.14, 3.14]}, "next_atom_beyond_those_A": 4.46, "Voronoi_volume_A3": 16.3, "from_the_nearest_Mo_site_A": 0.0, "Bader_charge_e": 0.71}, "over_the_lowest_form_eV": {"r²SCAN": 0.0}}], "lowest_form_over_the_lowest_state_of_Na_here_eV": {"r²SCAN": 0.0, "PBEsol": 0.0, "RPBE": 0.0}}, {"defect": "Na in place of Mo, with one Mo vacancy", "searched": {"PET-MAD": {"starts": 25, "forms": 6, "paths": 14}, "r²SCAN": {"forms": 4, "paths": 2}}, "forms": [{"form": "A", "Na": {"neighbours_A": {"Mo": [2.74, 2.74, 2.74, 2.87, 2.88, 2.88, 3.0, 3.0, 3.0, 3.05, 3.32, 3.32, 3.32]}, "next_atom_beyond_those_A": 4.15, "Voronoi_volume_A3": 18.8, "from_the_nearest_Mo_site_A": 0.33, "Bader_charge_e": 0.71}, "emptiest_Mo_site_before_it_was_emptied": {"neighbours_A": {"Mo": [2.73, 2.73, 2.73, 2.73, 2.73, 2.73, 2.73, 2.73, 3.15, 3.15, 3.15, 3.15, 3.15, 3.15]}, "next_atom_beyond_those_A": 4.46, "Voronoi_volume_A3": 15.6}, "nearest_atom_to_that_site_now_A": 2.4, "Na_to_that_A": 2.4, "over_the_lowest_form_eV": {"r²SCAN": 0.0}}, {"form": "B", "Na": {"neighbours_A": {"Mo": [2.78, 2.78, 2.78, 2.78, 2.78, 2.79, 2.79, 2.79, 3.13, 3.13, 3.13, 3.13, 3.14, 3.14]}, "next_atom_beyond_those_A": 4.45, "Voronoi_volume_A3": 16.3, "from_the_nearest_Mo_site_A": 0.01, "Bader_charge_e": 0.71}, "emptiest_Mo_site_before_it_was_emptied": {"neighbours_A": {"Mo": [2.73, 2.73, 2.73, 2.73, 2.73, 2.73, 2.73, 2.73, 3.15, 3.15, 3.15, 3.15, 3.15, 3.15]}, "next_atom_beyond_those_A": 4.46, "Voronoi_volume_A3": 15.6}, "nearest_atom_to_that_site_now_A": 2.67, "Na_to_that_A": 4.44, "over_the_lowest_form_eV": {"r²SCAN": 0.38}}], "lowest_form_over_the_lowest_state_of_Na_here_eV": {"r²SCAN": 2.74, "PBEsol": 2.7, "RPBE": 2.45}, "main_hops": [{"hop": 1, "between_forms": ["A", "A"], "atoms_that_move_A": [["Na", 2.07]], "Na_at_the_top": {"neighbours_A": {"Mo": [2.73, 2.73, 2.73, 2.73, 2.73, 2.73]}, "next_atom_beyond_those_A": 3.39, "Voronoi_volume_A3": 20.2, "Bader_charge_e": 0.72}, "top_over_its_two_ends_eV": {"r²SCAN": [0.3, 0.3]}, "top_over_the_lowest_form_eV": {"r²SCAN": 0.3}}, {"hop": 2, "between_forms": ["A", "B"], "atoms_that_move_A": [["Mo", 2.65]], "Mo_at_the_top": {"neighbours_A": {"Mo": [2.65, 2.66, 2.66, 2.71, 2.71, 2.73]}, "next_atom_beyond_those_A": 3.08, "Voronoi_volume_A3": 19.2, "Bader_charge_e": 0.05}, "top_over_its_two_ends_eV": {"r²SCAN": [1.41, 1.02]}, "top_over_the_lowest_form_eV": {"r²SCAN": 1.41}}], "lowest_route_in_any_direction": {"hops_in_a_repeat": 7, "repeat_A": 2.74, "highest_hop": 2, "migration_barrier_eV": {"r²SCAN": 1.41, "PBEsol": 1.32, "RPBE": 1.27}}}, {"defect": "Na as an interstitial, or on a site beside an interstitial Mo atom", "not_calculated": "The learned potential put this defect's forms, and any routes that it found, over 1 eV above another's."}], "at_the_interface": [{"defect": "Na on a site", "searched": {"PET-MAD": {"starts": 29, "forms": 13}, "r²SCAN": {"forms": 1}}, "forms": [{"form": "A", "Na": {"height_A": -1.21, "neighbours_A": {"Ti": [2.53], "Mo": [2.88, 2.89, 2.89, 2.9, 2.97, 2.97, 2.97, 2.97, 3.28], "N": [3.01, 3.01, 3.02, 3.02]}, "next_atom_beyond_those_A": 3.7, "Voronoi_volume_A3": 17.8, "from_the_nearest_Mo_site_A": 0.62, "Bader_charge_e": 0.72}, "over_the_lowest_form_eV": {"r²SCAN": 0.0}}], "lowest_form_over_the_lowest_state_of_Na_here_eV": {"r²SCAN": 0.0, "PBEsol": 0.0, "RPBE": 0.0}}, {"defect": "Na in place of Mo, with one Mo vacancy", "searched": {"PET-MAD": {"starts": 197, "forms": 172, "paths": 190}, "r²SCAN": {"forms": 9, "paths": 6, "further_tops_looked_at": 13}}, "forms": [{"form": "A", "Na": {"height_A": -1.17, "neighbours_A": {"Ti": [2.47], "Mo": [2.84, 2.86, 2.87, 2.87, 2.98, 2.99, 3.0, 3.0, 3.28], "N": [2.95, 2.96, 2.99, 2.99]}, "next_atom_beyond_those_A": 3.64, "Voronoi_volume_A3": 17.4, "from_the_nearest_Mo_site_A": 0.66, "Bader_charge_e": 0.72}, "emptiest_Mo_site_before_it_was_emptied": {"height_A": -0.82, "neighbours_A": {"N": [2.04]}, "next_atom_beyond_those_A": 2.52, "Voronoi_volume_A3": 15.1}, "nearest_atom_to_that_site_now_A": 1.57, "Na_to_that_A": 4.65, "host_atoms_well_off_their_sites": 1, "over_the_lowest_form_eV": {"r²SCAN": 0.0}}, {"form": "B", "Na": {"height_A": -1.17, "neighbours_A": {"Ti": [2.47], "Mo": [2.84, 2.86, 2.87, 2.87, 2.98, 2.99, 3.0, 3.0, 3.29], "N": [2.95, 2.97, 2.97, 2.99]}, "next_atom_beyond_those_A": 3.65, "Voronoi_volume_A3": 17.4, "from_the_nearest_Mo_site_A": 0.66, "Bader_charge_e": 0.72}, "emptiest_Mo_site_before_it_was_emptied": {"height_A": -0.82, "neighbours_A": {"N": [2.03]}, "next_atom_beyond_those_A": 2.51, "Voronoi_volume_A3": 15.1}, "nearest_atom_to_that_site_now_A": 1.55, "Na_to_that_A": 4.65, "host_atoms_well_off_their_sites": 1, "over_the_lowest_form_eV": {"r²SCAN": 0.05}}, {"form": "C", "Na": {"height_A": -1.06, "neighbours_A": {"N": [2.65, 2.66], "Ti": [2.71, 2.77], "Mo": [2.91, 2.92, 2.92, 2.97, 3.14, 3.15, 3.15, 3.15, 3.42]}, "next_atom_beyond_those_A": 3.83, "Voronoi_volume_A3": 18.1, "from_the_nearest_Mo_site_A": 1.32, "Bader_charge_e": 0.74}, "emptiest_Mo_site_before_it_was_emptied": {"height_A": -0.82, "neighbours_A": {"N": [2.04]}, "next_atom_beyond_those_A": 2.52, "Voronoi_volume_A3": 15.1}, "nearest_atom_to_that_site_now_A": 1.33, "Na_to_that_A": 1.33, "over_the_lowest_form_eV": {"r²SCAN": 0.2}}, {"form": "D", "Na": {"height_A": -1.11, "neighbours_A": {"N": [2.38, 3.15], "Ti": [2.7, 3.07], "Mo": [2.76, 2.92, 2.93, 3.0, 3.02, 3.16]}, "next_atom_beyond_those_A": 3.21, "Voronoi_volume_A3": 18.5, "from_the_nearest_Mo_site_A": 0.25, "Bader_charge_e": 0.74}, "emptiest_Mo_site_before_it_was_emptied": {"height_A": -0.82, "neighbours_A": {"N": [2.04]}, "next_atom_beyond_those_A": 2.52, "Voronoi_volume_A3": 15.1}, "nearest_atom_to_that_site_now_A": 1.52, "Na_to_that_A": 2.35, "host_atoms_well_off_their_sites": 1, "over_the_lowest_form_eV": {"r²SCAN": 0.32}}, {"form": "E", "Na": {"height_A": -0.97, "neighbours_A": {"N": [2.21], "Mo": [2.51, 2.72, 2.93, 2.93], "Ti": [2.92, 2.92]}, "next_atom_beyond_those_A": 3.06, "Voronoi_volume_A3": 17.6, "from_the_nearest_Mo_site_A": 0.15, "Bader_charge_e": 0.72}, "emptiest_Mo_site_before_it_was_emptied": {"height_A": -1.83, "neighbours_A": {"Ti": [2.56], "Mo": [2.6, 2.61, 2.61, 2.61, 2.74, 2.86, 2.86, 2.86, 2.86]}, "next_atom_beyond_those_A": 3.54, "Voronoi_volume_A3": 15.3}, "nearest_atom_to_that_site_now_A": 2.46, "Na_to_that_A": 4.72, "over_the_lowest_form_eV": {"r²SCAN": 1.13}}, {"form": "F", "Na": {"height_A": -1.09, "neighbours_A": {"N": [2.43, 3.03], "Mo": [2.64, 2.78, 2.92, 2.95, 2.96, 3.03], "Ti": [2.75, 2.84]}, "next_atom_beyond_those_A": 3.4, "Voronoi_volume_A3": 17.7, "from_the_nearest_Mo_site_A": 0.79, "Bader_charge_e": 0.73}, "emptiest_Mo_site_before_it_was_emptied": {"height_A": -1.83, "neighbours_A": {"Ti": [2.56], "Mo": [2.6, 2.61, 2.61, 2.61, 2.74, 2.86, 2.86, 2.86, 2.86]}, "next_atom_beyond_those_A": 3.54, "Voronoi_volume_A3": 15.3}, "nearest_atom_to_that_site_now_A": 2.27, "Na_to_that_A": 4.48, "host_atoms_well_off_their_sites": 1, "over_the_lowest_form_eV": {"r²SCAN": 1.53}}], "lowest_form_over_the_lowest_state_of_Na_here_eV": {"r²SCAN": 0.31, "PBEsol": 0.34, "RPBE": 0.24}, "main_hops": [{"hop": 1, "between_forms": ["D", "E"], "atoms_that_move_A": [["Mo", 2.53], ["Na", 2.34], ["Mo", 1.5]], "Na_at_the_top": {"height_A": -1.0, "neighbours_A": {"N": [2.26], "Mo": [2.52, 2.91, 2.92], "Ti": [2.77, 2.86]}, "next_atom_beyond_those_A": 3.06, "Voronoi_volume_A3": 19.0, "Bader_charge_e": 0.73}, "top_over_its_two_ends_eV": {"r²SCAN": [1.32, 0.51]}, "top_over_the_lowest_form_eV": {"r²SCAN": 1.64}}, {"hop": 2, "between_forms": ["D", "one that isn't listed"], "atoms_that_move_A": [["Mo", 2.75], ["Mo", 2.41], ["Mo", 1.48]], "Mo_at_the_top": {"height_A": -1.13, "neighbours_A": {"N": [2.35], "Mo": [2.4, 2.6], "Ti": [2.65]}, "next_atom_beyond_those_A": 2.95, "Voronoi_volume_A3": 17.6, "Bader_charge_e": -0.03}, "top_over_the_lowest_form_eV": {"r²SCAN": 1.69}}, {"hop": 3, "between_forms": ["C", "F"], "atoms_that_move_A": [["Mo", 2.02], ["Mo", 1.79]], "Mo_at_the_top": {"height_A": -0.89, "neighbours_A": {"N": [2.12], "Mo": [2.49, 2.52, 2.7], "Ti": [2.67]}, "next_atom_beyond_those_A": 2.91, "Voronoi_volume_A3": 16.8, "Bader_charge_e": 0.03}, "top_over_its_two_ends_eV": {"r²SCAN": [1.58, 0.25]}, "top_over_the_lowest_form_eV": {"r²SCAN": 1.78}}], "lowest_route_along_[010]": {"hops_in_a_repeat": 10, "repeat_A": {"[010]": 6.3, "[-100]": 6.3}, "highest_hop": 3, "migration_barrier_eV": {"r²SCAN": 1.78, "PBEsol": 1.73, "RPBE": 1.72}}, "lowest_route_along_[-100]": {"hops_in_a_repeat": 10, "repeat_A": {"[010]": 6.3, "[-100]": 6.3}, "highest_hop": 3, "migration_barrier_eV": {"r²SCAN": 1.78, "PBEsol": 1.73, "RPBE": 1.72}}}, {"defect": "Na as an interstitial, or on a site beside an interstitial Mo atom", "not_calculated": "The learned potential put this defect's forms, and any routes that it found, over 1 eV above another's."}], "result": {"in the perfect crystal": {"carried_in_r²SCAN_by": "Na in place of Mo, with one Mo vacancy", "activation_energy_eV": {"r²SCAN": 4.15, "PBEsol": 4.02, "RPBE": 3.72}}, "along [010]": {"carried_in_r²SCAN_by": "Na in place of Mo, with one Mo vacancy", "activation_energy_eV": {"r²SCAN": 2.09, "PBEsol": 2.07, "RPBE": 1.95}}, "along [-100]": {"carried_in_r²SCAN_by": "Na in place of Mo, with one Mo vacancy", "activation_energy_eV": {"r²SCAN": 2.09, "PBEsol": 2.07, "RPBE": 1.95}}, "segregation_energy_eV_negative_if_bound": {"r²SCAN": -1.82, "PBEsol": -1.68, "RPBE": -1.72}, "easiest_top_over_the_lowest_state_in_the_perfect_crystal_eV": {"r²SCAN": 0.28, "PBEsol": 0.4, "RPBE": 0.23}, "easiest_direction_less_the_perfect_crystal_eV": {"r²SCAN": -2.05, "PBEsol": -1.94, "RPBE": -1.77}, "agreement": "The methods agree on the sign. In r²SCAN, PBEsol and RPBE the activation energy is lower along the interface. They span 0.28 eV, or 14% of the largest.", "with_the_segregation_energy_counted": {"about": "That difference plus the segregation energy is the change in the activation energy of the flux of Na, while it's dilute and in equilibrium with the perfect crystal. A strongly bound one soon fills its sites, and then gains less.", "easiest_direction_less_the_perfect_crystal_eV": {"r²SCAN": -3.87, "PBEsol": -3.62, "RPBE": -3.49}, "agreement": "The methods agree on the sign. In r²SCAN, PBEsol and RPBE that flux has a lower activation energy along the interface. They span 0.38 eV, or 10% of the largest."}, "log10_rates": {"about": "The common logarithm of (kT/h) exp(−E/kT), per second, with that activation energy as E. The prefactor is assumed, and entropies and correlation are left out, so it may be off by a few powers of ten.", "at_100_C": {"easiest direction": {"r²SCAN": -15.3, "PBEsol": -15.1, "RPBE": -13.4, "spread": 1.9}, "perfect crystal": {"r²SCAN": -43.2, "PBEsol": -41.4, "RPBE": -37.4, "spread": 5.8}}, "at_400_C": {"easiest direction": {"r²SCAN": -2.5, "PBEsol": -2.4, "RPBE": -1.5, "spread": 1.0}, "perfect crystal": {"r²SCAN": -17.9, "PBEsol": -17.0, "RPBE": -14.7, "spread": 3.2}}}}, "structures": {"of": "Na in place of Mo, with one Mo vacancy, at the interface, relaxed in r²SCAN", "cell_A": [[6.3013, 6.3013, 0.0], [-6.3013, 6.3013, 0.0], [-0.3913, -0.3913, 23.6406]], "interface_at_z_A": 11.82, "symbols": "Ti N Ti N Ti N Ti N Ti N Ti N Ti N Ti N Ti N Mo Mo Mo Mo Mo Mo Mo Mo Ti N Ti N Ti N Ti N Ti N Ti N Ti N Ti N Ti N Ti N Ti N Ti N Ti N Ti N Ti N Ti N Ti N Ti N Ti N Ti N Ti N Ti N Ti N Ti N Ti N Ti N Ti N Mo Mo Mo Mo Mo Mo Mo Mo Mo Mo Mo Mo Mo Mo Mo Mo Mo Mo Mo Mo Mo Mo Mo Mo Mo Mo Mo Mo Mo Mo Mo Mo Mo Mo Mo Mo Mo Mo Mo Mo Mo Mo Mo Mo Mo Mo Mo Mo Mo Mo Mo Mo Mo Mo Mo Mo Mo Mo Mo Mo Mo Mo Mo Mo Na", "lowest_form_A": [[6.43, -4.07, 19.22], [6.33, -6.25, 19.46], [2.11, 0.07, 19.35], [2.19, -2.01, 19.34], [4.27, -2.09, 19.35], [4.25, -4.17, 19.46], [10.57, 0.07, 19.35], [10.54, -2.02, 19.36], [6.41, 4.2, 19.25], [6.34, 2.15, 19.35], [8.4, 2.21, 19.25], [8.48, 0.04, 19.36], [8.42, -2.08, 19.26], [2.19, 2.15, 19.35], [4.27, 2.18, 19.27], [4.27, 0.07, 19.15], [6.38, 0.07, 19.27], [6.35, -2.0, 19.35], [5.86, 5.15, 21.56], [5.78, -4.72, 21.58], [9.35, 1.66, 21.56], [2.71, -1.48, 21.5], [2.71, 1.81, 21.5], [9.28, -1.22, 21.51], [6.01, -1.49, 21.5], [6.02, 1.83, 21.51], [6.36, 2.16, 13.12], [6.38, 0.06, 12.74], [8.44, 0.09, 12.87], [8.5, -2.0, 12.85], [4.29, 4.24, 12.87], [4.26, 2.18, 12.74], [4.34, 0.14, 12.91], [4.26, -2.05, 13.0], [6.4, -2.08, 12.94], [6.36, -4.14, 12.85], [8.42, -4.09, 12.94], [2.15, 0.07, 13.0], [2.07, -2.13, 12.94], [8.46, 2.14, 12.77], [4.3, -4.18, 12.96], [10.57, 0.07, 12.99], [6.31, -6.2, 12.96], [6.34, 4.26, 12.77], [6.37, 0.04, 15.02], [6.37, -2.04, 15.03], [8.48, -2.02, 15.04], [2.16, 2.17, 15.03], [4.24, 2.18, 15.02], [4.26, 0.07, 15.01], [4.25, -2.03, 15.0], [4.26, -4.14, 15.06], [6.36, -4.14, 15.07], [0.06, 0.06, 15.06], [2.16, 0.06, 15.0], [2.16, -2.04, 15.04], [8.48, 2.16, 15.06], [8.46, 0.06, 15.03], [10.54, 0.04, 15.06], [10.56, -2.04, 15.03], [6.35, 4.28, 15.06], [6.36, 2.16, 15.07], [6.34, -2.02, 17.17], [6.36, -4.14, 17.17], [2.17, 2.14, 17.17], [2.15, 0.06, 17.19], [4.24, 0.05, 17.18], [4.26, -2.05, 17.19], [4.26, -4.16, 17.24], [10.57, 0.07, 17.23], [6.34, -6.24, 17.24], [6.36, 4.27, 17.18], [2.18, -2.02, 17.18], [8.46, 2.16, 17.18], [8.49, 0.06, 17.2], [8.46, -2.04, 17.17], [10.56, -2.01, 17.21], [4.26, 2.17, 17.17], [6.34, 2.15, 17.12], [6.37, 0.06, 17.17], [1.26, 0.19, 23.04], [7.54, -2.96, 23.02], [4.39, -2.94, 23.04], [4.38, 0.19, 22.96], [4.39, 3.32, 23.0], [10.68, 0.18, 23.2], [7.52, 0.19, 23.0], [7.53, 3.33, 23.02], [3.21, 2.15, 1.0], [9.49, -1.01, 1.0], [6.35, -0.99, 0.99], [6.34, 2.15, 1.0], [6.36, 5.29, 1.02], [6.36, -4.14, 1.02], [9.48, 2.16, 1.02], [3.2, -0.99, 1.0], [4.77, 3.72, 2.55], [11.07, 0.57, 2.63], [7.92, 0.57, 2.55], [7.92, 3.72, 2.57], [1.63, 0.57, 2.56], [7.92, -2.57, 2.58], [4.77, -2.57, 2.56], [4.77, 0.57, 2.54], [9.49, 2.15, 4.17], [3.19, -1.0, 4.19], [6.34, 5.29, 4.17], [6.35, -4.15, 4.17], [6.34, -1.0, 4.16], [6.34, 2.15, 4.18], [3.2, 2.15, 4.16], [9.49, -1.01, 4.18], [4.76, -2.57, 5.72], [4.76, 0.57, 5.74], [1.63, 0.56, 5.72], [7.92, -2.58, 5.75], [7.92, 0.57, 5.72], [7.92, 3.72, 5.76], [4.77, 3.72, 5.72], [11.06, 0.57, 5.77], [6.36, -0.99, 7.33], [6.34, 2.14, 7.37], [3.21, 2.16, 7.33], [9.49, -1.01, 7.35], [9.47, 2.12, 7.33], [3.18, -1.01, 7.38], [6.31, 5.28, 7.33], [6.34, -4.16, 7.29], [7.91, 0.56, 8.85], [7.98, 3.79, 8.99], [4.76, 3.71, 8.85], [11.04, 0.55, 9.01], [4.87, -2.69, 8.75], [4.7, 0.5, 8.98], [1.5, 0.67, 8.76], [7.91, -2.58, 8.98], [9.35, 2.02, 10.48], [2.27, -0.09, 11.02], [6.22, 5.15, 10.47], [6.33, -4.17, 10.57], [6.41, -0.82, 10.49], [3.37, 2.21, 10.49], [4.11, -1.92, 11.01], [9.37, -1.13, 10.54], [6.35, 2.16, 10.65]], "top_of_the_easiest_route_A": [[6.43, -4.07, 19.22], [6.33, -6.25, 19.46], [2.11, 0.07, 19.35], [2.19, -2.01, 19.34], [4.27, -2.09, 19.35], [4.25, -4.17, 19.46], [10.57, 0.07, 19.35], [10.54, -2.02, 19.36], [6.41, 4.2, 19.25], [6.34, 2.15, 19.35], [8.4, 2.21, 19.25], [8.48, 0.04, 19.36], [8.42, -2.08, 19.26], [2.19, 2.15, 19.35], [4.27, 2.18, 19.27], [4.27, 0.07, 19.15], [6.38, 0.07, 19.27], [6.35, -2.0, 19.35], [5.86, 5.15, 21.56], [5.78, -4.72, 21.58], [9.35, 1.66, 21.56], [2.71, -1.48, 21.5], [2.71, 1.81, 21.5], [9.28, -1.22, 21.51], [6.01, -1.49, 21.5], [6.02, 1.83, 21.51], [6.4, 2.02, 12.91], [6.4, -0.02, 12.73], [8.49, 0.02, 13.05], [8.52, -2.05, 12.99], [4.29, 4.2, 13.0], [4.24, 2.12, 12.79], [4.28, 0.09, 12.93], [4.28, -2.09, 13.01], [6.44, -2.08, 12.96], [6.4, -4.16, 12.89], [8.45, -4.13, 12.95], [2.18, 0.01, 13.0], [2.14, -2.17, 13.0], [8.54, 2.06, 12.84], [4.35, -4.26, 12.91], [10.64, -0.04, 12.76], [6.44, -6.3, 12.99], [6.39, 4.15, 13.02], [6.38, 0.02, 15.0], [6.38, -2.07, 15.05], [8.48, -2.08, 15.09], [2.18, 2.13, 15.05], [4.28, 2.13, 15.02], [4.28, 0.02, 15.02], [4.29, -2.09, 15.02], [4.29, -4.19, 15.05], [6.38, -4.16, 15.08], [0.08, 0.02, 15.09], [2.18, 0.02, 15.03], [2.19, -2.08, 15.08], [8.5, 2.13, 15.06], [8.49, 0.03, 15.05], [10.6, 0.02, 15.04], [10.59, -2.08, 15.06], [6.39, 4.19, 15.06], [6.38, 2.11, 15.03], [6.35, -2.04, 17.19], [6.37, -4.16, 17.17], [2.19, 2.12, 17.19], [2.16, 0.04, 17.2], [4.26, 0.03, 17.19], [4.27, -2.07, 17.2], [4.27, -4.18, 17.24], [10.58, 0.05, 17.22], [6.35, -6.26, 17.24], [6.37, 4.24, 17.18], [2.2, -2.04, 17.2], [8.48, 2.14, 17.18], [8.5, 0.04, 17.18], [8.47, -2.06, 17.19], [10.57, -2.02, 17.2], [4.27, 2.15, 17.17], [6.36, 2.13, 17.17], [6.38, 0.04, 17.17], [1.24, 0.22, 23.04], [7.52, -2.93, 23.0], [4.37, -2.91, 23.03], [4.37, 0.22, 22.96], [4.37, 3.35, 23.0], [10.66, 0.21, 23.18], [7.5, 0.22, 22.99], [7.51, 3.37, 23.01], [3.18, 2.21, 0.99], [9.45, -0.95, 0.99], [6.31, -0.93, 0.98], [6.31, 2.21, 0.99], [6.32, 5.35, 1.01], [6.33, -4.08, 1.01], [9.45, 2.22, 1.0], [3.17, -0.93, 0.99], [4.72, 3.8, 2.54], [11.02, 0.66, 2.6], [7.86, 0.66, 2.54], [7.87, 3.81, 2.56], [1.58, 0.66, 2.55], [7.88, -2.49, 2.54], [4.72, -2.49, 2.55], [4.72, 0.66, 2.53], [9.42, 2.26, 4.14], [3.13, -0.89, 4.16], [6.28, 5.4, 4.16], [6.28, -4.04, 4.15], [6.28, -0.89, 4.14], [6.28, 2.26, 4.18], [3.14, 2.25, 4.15], [9.43, -0.9, 4.16], [4.68, -2.44, 5.69], [4.68, 0.7, 5.76], [1.54, 0.7, 5.71], [7.85, -2.44, 5.7], [7.83, 0.7, 5.71], [7.83, 3.86, 5.73], [4.69, 3.85, 5.71], [10.98, 0.69, 5.71], [6.28, -0.83, 7.3], [6.21, 2.32, 7.36], [3.11, 2.31, 7.32], [9.37, -0.87, 7.32], [9.34, 2.31, 7.27], [3.11, -0.84, 7.34], [6.22, 5.47, 7.31], [6.27, -3.99, 7.25], [7.73, 0.78, 8.88], [7.9, 4.02, 8.93], [4.7, 3.89, 8.86], [10.82, 0.88, 8.77], [4.79, -2.52, 8.72], [4.62, 0.66, 9.01], [1.4, 0.83, 8.78], [7.8, -2.46, 8.84], [9.0, 2.25, 10.59], [2.15, -0.18, 10.95], [5.48, 6.12, 10.65], [6.44, -3.9, 10.62], [6.27, -0.59, 10.54], [6.43, 3.81, 10.93], [3.48, 2.24, 10.56], [4.09, -1.92, 11.02], [9.15, -1.12, 10.74]]}, "run_times": ["search for forms and paths on the learned potential PET-MAD, 17 runs (127 to 146 atoms): 1 to 4,152 s each on 8 vCPUs (AMD EPYC 9755).", "search for forms and paths on the learned potential PET-MAD, 2 runs (145 to 147 atoms): 3,567 to 10,209 s each on 16 vCPUs (AMD EPYC 9755).", "force constants on the learned potential PET-MAD, from which DFT's optimiser starts, 7 runs (145 to 146 atoms): 50 to 380 s each on 8 vCPUs (AMD EPYC 9755).", "r²SCAN relaxations of forms, paths and saddles in the DFT code, 10 runs (145 to 146 atoms): 12 to 245 s each on one H100.", "r²SCAN single point, with a search for lower electronic states, in the DFT code, 15 runs (127 to 146 atoms): 38 to 66 s each on one H100.", "PBEsol stresses of the perfect crystal, for its lattice, in the DFT code (1 atoms): 5 s on 16 vCPUs (AMD EPYC).", "PBEsol single point, with a search for lower electronic states, in the DFT code, 7 runs (127 to 146 atoms): 25 to 36 s each on one H100.", "RPBE stresses of the perfect crystal, for its lattice, in the DFT code (1 atoms): 4 s on 16 vCPUs (AMD EPYC).", "RPBE single point, with a search for lower electronic states, in the DFT code, 7 runs (127 to 146 atoms): 20 to 31 s each on one H100.", "r²SCAN single point, with a search for lower electronic states, in the DFT code (146 atoms): 46 s on one H200.", "PBEsol single point, with a search for lower electronic states, in the DFT code (146 atoms): 37 s on one H200.", "RPBE single point, with a search for lower electronic states, in the DFT code (146 atoms): 33 s on one H200.", "r²SCAN relaxations of forms, paths and saddles in the DFT code, 6 runs (127 to 128 atoms): 598 to 2,072 s each on 8 vCPUs (AMD EPYC 9755).", "r²SCAN single point, with a search for lower electronic states, in the DFT code (128 atoms): 387 s on 16 vCPUs (AMD EPYC).", "PBEsol single point, with a search for lower electronic states, in the DFT code (128 atoms): 217 s on 16 vCPUs (AMD EPYC).", "RPBE single point, with a search for lower electronic states, in the DFT code (128 atoms): 160 s on 16 vCPUs (AMD EPYC)."]}